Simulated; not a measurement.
{"formula": "Pu2Ti2O7", "space_group": "C2/m", "property": "magnetic ground state among collinear orders", "method": {"name": "r²SCAN", "program": "dft", "known_error": "On compounds of Ce, Yb and the actinides in our tests, it told rightly whether a magnet has a net moment or is an antiferromagnet in 29 of 41, and gave moments to 30 of 43 that have no magnetic order."}, "notes": ["The moments are spins alone, and a site's is that within a sphere whose radius is about 0.4 of its atom's shortest bond.", "A label such as O3 counts that element's sites, in the structure's order.", "The values with spin–orbit coupling rest on a further run, with no atom moved and the spins started along c. All the others leave it out. A small change in an actinide's spin doesn't show that the coupling matters little.", "A partly filled 5f shell has several states in r²SCAN, and a calculation can end in one that is up to 0.1 eV per atom above the lowest, with another gap and another ranking of the magnetic orders.", "The moments on plutonium are the spins alone, without the orbital moment, which opposes the spin and is usually as large or larger. The real moments on plutonium, and their order, may be quite different, or they may vanish. With five 5f electrons plutonium's real moment is about 1 μB at most, and with six it is zero, so a larger spin here doesn't mean a larger real moment.", "r²SCAN puts the filled 5f levels of plutonium too high and the empty ones too low, so the real gap may be much wider than r²SCAN's, as it was by 1.5 to 2 eV in our tests of three dioxides.", "With spin–orbit coupling a gap in r²SCAN is usually too narrow, so it needn't be nearer the real one than the gap without."], "caution": "Some of these results are doubtful; see the notes after them.", "structure": {"cell": {"a": 7.107, "b": 9.609, "c": 5.201, "beta": 101.6}, "sites": [["Pu", "4g", 0, 0.3077, 0], ["Ti", "4i", 0.2355, 0, 0.4082], ["O", "2c", 0, 0, 0.5], ["O", "4i", 0.4096, 0, 0.7219], ["O", "8j", 0.2398, 0.1579, 0.2147]], "relaxed_in": "r²SCAN", "starting_structure": "a calculated one from the Open Quantum Materials Database"}, "values": {"magnetic_order": "antiferromagnetic", "kind_of_order_is_decided_in_this_method": true, "net_moment_μB_per_formula_unit": 0.0, "site_moments_μB": {"Pu": [4.34, -4.34], "O3": [0.03, -0.03, 0.0]}, "with_spin_orbit": {"sizes_of_spin_moments_μB": {"Pu": 4.17}}, "without_it_on_the_same_k_points": {"sizes_of_spin_moments_μB": {"Pu": 4.34}}, "list_of_orders": [{"order": "the ground state's order (spins opposed in 2/3 of the Pu–Pu pairs at 3.71 Å, all at 5.20 Å and half at 5.76 Å)", "energy_meV_per_magnetic_atom": -1.6}, {"order": "spins opposed in all of the Pu–Pu pairs at 3.71 Å, all at 5.20 Å and none at 5.76 Å", "energy_meV_per_magnetic_atom": -1.5}, {"order": "spins opposed in all of the Pu–Pu pairs at 3.71 Å, none at 5.20 Å and all at 5.76 Å", "energy_meV_per_magnetic_atom": -1.5}, {"order": "spins opposed in 2/3 of the Pu–Pu pairs at 3.71 Å, none at 5.20 Å and half at 5.76 Å", "energy_meV_per_magnetic_atom": -1.2}, {"order": "parallel spins", "energy_meV_per_magnetic_atom": 0}]}, "ground_state": {"method": "r²SCAN", "program": "dft", "energy_above_hull_meV_per_atom": 94}, "notes_on_the_results": {"notes": ["By their coarse meshes of k-points, the list's energies can be several meV off.", "The crystal lies 94 meV per atom above another structure of this formula, one built by analogy in space group Fd-3m.", "Spins are opposed in all of the Pu–Pu pairs at 3.70 Å and in half at 3.72 Å. The spins form (1 1 −1) layers 1.6 to 2.5 Å apart, two up and two down.", "This is the lowest state found from 12 collinear starts. The list's distances and energies, per Pu, are from rougher runs with fewer k-points, on the structure relaxed from parallel spins. With the two compared states relaxed and with the full k-points, this state lies 4.2 meV per Pu below parallel spins. The list leaves out further states, from −1.0 up."]}}